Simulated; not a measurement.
{"formula": "Rb2MoOF5", "space_group": "I4mm", "property": "band gap", "method": {"name": "HSE06, without phonons or spin–orbit coupling", "program": "dft", "known_error": "In our one test on a magnet of a 4d or 5d metal HSE06's gap was about 2 eV wider than the measured one, and in 44 magnetic insulators of 3d metals it missed by 0.7 eV on average."}, "notes": ["Excitations within a partly filled d shell can absorb light far below this gap.", "An atomic sphere holds only a third to three quarters of a 4d or 5d ion's spin.", "Coordinates of k are in the reciprocal axes of the conventional cell.", "The remaining notes are on the crystal's structure and ground state.", "The gap in r²SCAN+U may be too narrow, but a U on Mo or W can also open a gap in a crystal that is really a metal.", "r²SCAN+U can choose the wrong magnetic order, or give one to a crystal that really has none.", "A U can give moments to a compound with one d electron that really has none, as it does the metal SrVO₃, and VO₂, whose ions really pair."], "caution": "The crystal's structure or ground state is in some doubt; see the notes after the results.", "structure": {"cell": {"a": 6.184, "c": 8.603}, "sites": [["Rb", "4b", 0, 0.5, 0], ["Mo", "2a", 0, 0, 0.239], ["O", "2a", 0, 0, 0.0411], ["F", "2a", 0, 0, 0.4727], ["F", "8c", 0.2234, 0.2234, 0.2637]], "relaxed_in": "r²SCAN+U (U = 2.7 eV on Mo)", "starting_structure": "a calculated one from the Alexandria database"}, "values": {"band_gap_eV": 3.3, "gap_type": "direct", "valence_top_at": "zone-boundary point k = (0.5, 0.5, 0)", "conduction_bottom_at": "zone-boundary point k = (0.5, 0.5, 0)", "least_direct_gap_eV": 3.3, "sizes_of_the_largest_moments_within_atomic_spheres_μB": {"Mo": 0.45}}, "ground_state": {"method": "r²SCAN+U", "program": "dft", "energy_above_hull_meV_per_atom": 4, "band_gap_eV": 2.76, "magnetic_order": "ferromagnetic", "kind_of_order_is_decided_in_this_method": false}, "notes_on_the_results": {"notes": ["Both edges belong to the majority spin.", "The valence bands are as high at the zone-boundary point k = (0.5, 0.5, 0.5), to within 0.01 eV.", "The remaining notes are on the crystal's structure and ground state.", "The magnetic order is undecided, since the lowest states are too close to rank with confidence.", "The gap depends on the order: in r²SCAN+U and on the same k-points, another state, with opposed spins and no net moment, has a gap that is 0.09 eV wider."]}, "run_times": {"this_property": ["HSE06 single point with band energies (9 atoms, 75 k-points, bands at 4 k-points, spin-polarised): 30 s on 16 vCPUs (AMD EPYC)."]}}